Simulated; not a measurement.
{"formula": "NbCr2", "space_group": "Fd-3m", "property": "pair of antisites", "of": {"defect": "Cr and Nb on each other's sites", "charge": 0}, "method": {"name": "r²SCAN supercell, relaxed in a fixed cell", "program": "dft", "known_error": "It wasn't checked against measurement; in seven tests a larger cell changed it by up to 0.34 eV, and may change it by more where the two atoms aren't neighbours or leave their sites."}, "notes": ["Two nearby atoms of unlike elements, from among Cr and Nb, were exchanged in a supercell of 48 atoms that repeats every 9.8 Å, and all atoms were relaxed in the fixed cell.", "The remaining notes are on the crystal's structure and ground state.", "r²SCAN puts the magnetic metals Cr, Fe and Co too low in energy beside many of their compounds, so one that has been made can seem unstable, most of all where that element is among its competing phases."], "values": {"energy_to_exchange_two_nearby_atoms_eV": 1.34}, "structure": {"origin_choice": 2, "cell": {"a": 6.914}, "sites": [["Nb", "8a", 0.125, 0.125, 0.125], ["Cr", "16d", 0.5, 0.5, 0.5]], "relaxed_in": "r²SCAN", "starting_structure": "a measured one from the Crystallography Open Database"}, "ground_state": {"method": "r²SCAN", "program": "dft", "energy_above_hull_meV_per_atom": 151, "magnetic_order": "none"}, "notes_on_the_results": {"notes": ["The pair is Cr–Nb (2.87 Å), whose exchange takes 1.34 eV.", "The mean distance to the atoms that were nearest to each site goes from 2.44 to 2.53 Å with Nb on Cr's site and from 2.90 to 2.88 Å with Cr on Nb's site.", "The exchanged atoms' moments: Cr +2.8 μB, against +0.0 on its own site. Each is counted in a sphere whose size follows the atom's shortest bond, so part of a change can come from that. It has a moment of 3.90 μB.", "A learned potential (PET-OMat) gave DFT its first guess, and found no other low minimum by pushing the atoms around this pair, leaving aside any in which it goes back."]}, "run_times": {"this_property": ["The learned potential PET-OMat, relaxations of a supercell with an antisite pair (48 atoms, 1 defect position): 22 s on 16 vCPUs (AMD EPYC).", "r²SCAN relaxation in a fixed cell, 3 runs (48 atoms, 3×3×3 k-mesh): from 2.1 min (3 steps) to 58 min (spin-polarised, 4 steps) on 16 vCPUs, summing to 65 min.", "r²SCAN single point, 2 runs (48 atoms, spin-polarised): 20 min (3×3×3 k-mesh) and 4.4 h (6×6×6 k-mesh) on 16 vCPUs (Intel Xeon).", "r²SCAN single point, 2 runs (6 atoms): 3 s (6×6×6 k-mesh) and 8 s (12×12×12 k-mesh) on 4 vCPUs (Intel Xeon).", "Together these used 94 vCPU-hours.", "Its runs, timed or not, include those on the perfect crystal."]}}